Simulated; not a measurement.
{"formula": "K3NdSi2O7", "space_group": "P6_3/mcm", "property": "electric field gradients and quadrupole couplings", "method": {"name": "r²SCAN", "program": "our DFT code", "known_error": "In our tests on 74 crystals, 83 quadrupole couplings of various elements lay typically 10% from the measured ones, and within 25% four times in five, though small ones can be far off."}, "notes": ["The gradients are for atoms at rest. Vzz is the tensor's principal value of largest size. A coupling is the size of eQVzz/h, for the isotope's tabulated quadrupole moment Q (Stone, IAEA, INDC(NDS)-0833, 2021). A site's number counts its element's sites in the structure's order.", "Any hyperfine field from the 4f moments of Nd is left out.", "The remaining notes are on the crystal's structure and ground state.", "Nd is calculated as trivalent, with its 4f electrons held in the core, so their moment and levels are left out. Its PAW file is pslibrary's, regenerated with an added f projector that was set by agreement with VASP.", "The gap in r²SCAN is usually too narrow, but the 4f levels that are left out, above all Pr's and Tb's, can really lie inside a wide gap, and make the real one narrower still."], "caution": "The crystal's structure or ground state is in some doubt; see the notes after the results.", "values": {"sites": {"K1": {"Vzz_1e21_V_per_m2": -4.5, "asymmetry": 0.0, "Vzz_axis": "along c", "isotope": "39K", "quadrupole_coupling_size_MHz": 6.56, "highest_NQR_line_MHz": 3.28}, "K2": {"Vzz_1e21_V_per_m2": -1.87, "asymmetry": 0.0, "Vzz_axis": "along c", "isotope": "39K", "quadrupole_coupling_size_MHz": 2.72, "highest_NQR_line_MHz": 1.36}, "K3": {"Vzz_1e21_V_per_m2": 3.42, "asymmetry": 0.74, "Vzz_axis": "at 90° to its shortest bond (to O)", "isotope": "39K", "quadrupole_coupling_size_MHz": 4.98, "highest_NQR_line_MHz": 2.71}, "Nd1": {"Vzz_1e21_V_per_m2": null}, "Nd2": {"Vzz_1e21_V_per_m2": null}, "Si": {"Vzz_1e21_V_per_m2": 2.55, "asymmetry": 0.07}, "O1": {"Vzz_1e21_V_per_m2": 7.17, "asymmetry": 0.43, "isotope": "17O", "quadrupole_coupling_size_MHz": 4.44, "highest_NQR_line_MHz": 1.29}, "O2": {"Vzz_1e21_V_per_m2": 3.56, "asymmetry": 0.03, "isotope": "17O", "quadrupole_coupling_size_MHz": 2.2, "highest_NQR_line_MHz": 0.661}, "O3": {"Vzz_1e21_V_per_m2": 3.56, "asymmetry": 0.09, "isotope": "17O", "quadrupole_coupling_size_MHz": 2.21, "highest_NQR_line_MHz": 0.661}}}, "structure": {"cell": {"a": 10.074, "c": 14.613}, "sites": [["K", "2b", 0, 0, 0], ["K", "4c", "1/3", "2/3", 0.25], ["K", "12k", 0.33, 0, 0.088], ["Nd", "2a", 0, 0, 0.25], ["Nd", "4d", "1/3", "2/3", 0], ["Si", "12k", 0.3398, 0, 0.6438], ["O", "6g", 0.6, 0, 0.25], ["O", "12k", 0.1789, 0, 0.6441], ["O", "24l", 0.1525, 0.4739, 0.5946]], "relaxed_in": "r²SCAN", "starting_structure": "a calculated one from the Materials Project"}, "ground_state": {"method": "r²SCAN", "program": "our DFT code", "energy_above_hull_meV_per_atom": 0, "magnetic_order_without_4f_moments": "none"}, "notes_on_the_results": {"notes": ["In 10²¹ V/m², Vzz comes out as −19.3 (asymmetry 0.00) at Nd1 and −2.6 (asymmetry 0.00) at Nd2. That isn't given as a value, since the 4f electrons are frozen as a round shell, which leaves out their own gradient.", "The remaining notes are on the crystal's structure and ground state.", "Learned potentials relaxed some other structures of this formula and put them higher, and DFT didn't calculate them, so one may still be lower."]}, "run_times": {"this_property": ["Our DFT code, r²SCAN single point with electric field gradients (78 atoms, 48 k-points): 27 s on 16 vCPUs (AMD EPYC)."]}}